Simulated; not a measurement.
{"formula": "BaZnF4", "space_group": "Cmc2_1", "property": "relaxed structure and ground state", "method": {"name": "SCAN", "program": "VASP 6.6.1", "in_general": "The crystal is relaxed with density functional theory in VASP, a plane-wave PAW code, using SCAN, a meta-GGA functional, with spin. DFT starts from a learned potential's guess (PET-MAD or PET-OMat) where that lies near the starting structure, and from the starting structure too where the guess goes far. A few collinear magnetic orders are tried wherever a moment survives, and the relaxation keeps the starting symmetry unless such an order lowers it. All this is at 0 K, for perfectly ordered crystals, without zero-point energy, spin–orbit coupling, a Hubbard U or long-range dispersion forces. VASP gives the energies, forces and stresses, and our own optimiser moves the atoms and the cell, with the stress corrected for the finite cutoff."}, "structure": {"cell": {"a": 4.21, "b": 14.41, "c": 5.793}, "sites": [["Ba", "4a", 0, 0.1456, 0], ["Zn", "4a", 0, 0.4114, 0.0359], ["F", "4a", 0, 0.078, 0.5451], ["F", "4a", 0, 0.3009, 0.2402], ["F", "4a", 0, 0.3299, 0.7658], ["F", "4a", 0, 0.4723, 0.3589]], "relaxed_in": "SCAN", "starting_structure": "a measured one from the Crystallography Open Database", "before_relaxation": {"space_group": "Cmc2_1", "cell": {"a": 4.204, "b": 14.573, "c": 5.848}, "sites": [["Ba", "4a", 0, 0.1474, 0], ["Zn", "4a", 0, 0.413, 0.037], ["F", "4a", 0, 0.0807, 0.5455], ["F", "4a", 0, 0.3022, 0.2374], ["F", "4a", 0, 0.3336, 0.7662], ["F", "4a", 0, 0.4712, 0.3626]]}}, "values": {"volume_Å3_per_atom": 14.64, "density_g_per_cm3": 5.27, "formation_energy_eV_per_atom": -3.412, "band_gap_eV": 5.35, "least_direct_gap_eV": 5.35, "magnetic_order": "none"}, "measured": ["Measured at 290 K: a = 4.204 Å, b = 14.573 Å and c = 5.848 Å (Posse et al., Acta Crystallographica B, 2009; COD 2104455). The relaxed volume is 1.9% smaller. In the measured cell, the relaxed fractional coordinates put every atom within 0.06 Å of its measured place."], "notes_on_the_results": {"notes": ["Relaxed BaZnF₄: space group Cmc2_1, 12 atoms in the primitive cell, 14.64 Å³ per atom, 5.27 g/cm³", "Neighbours: Ba has 11 F at 2.63 to 3.30 Å [2 more F at 3.87 Å]. Zn has 6 F at 1.96 to 2.11 Å [ZnF₆ octahedron, angles 78 to 96°]. F1 has 2 Zn at 2.11 Å (171° apart) and 3 Ba (1 at 2.81, 1 at 3.23 and 1 at 3.30 Å). F2 has 1 Zn at 1.98 Å and 3 Ba (1 at 2.64 and 2 at 2.70 Å). F3 has 1 Zn at 1.96 Å and 3 Ba (2 at 2.63 and 1 at 2.98 Å). F4 has 2 Zn at 1.97 and 2.07 Å (147° apart) and 2 Ba at 2.83 Å. The shortest Ba–Zn distance is 3.51 Å and Zn–Zn 3.86 Å.", "Formation energy: −3.412 eV per atom, from bcc Ba (space group Im-3m), hcp Zn (space group P6_3/mmc) and F₂ molecules.", "Magnetism: no moments survive from a start with parallel spins.", "Band gap (SCAN): 5.35 eV, direct, at Γ."]}, "run_times": {"this_calculation": ["VASP, SCAN single point, 2 runs (12 atoms): 5.6 min (36 k-points, spin-polarised, light settings) and 6.3 min (144 k-points) on 4 vCPUs (AMD EPYC).", "The learned potential PET-OMat, finite-difference Hessian to precondition DFT's relaxation (12 atoms): 11 s on 4 vCPUs (Intel Xeon).", "VASP, SCAN relaxation (12 atoms, 36 k-points, 3 steps): 4.4 min on 16 vCPUs (Intel Xeon).", "VASP, SCAN single point with band energies (12 atoms, 48 k-points, bands at 111 k-points): 5.4 min on 16 vCPUs (Intel Xeon).", "Together these used 3.4 vCPU-hours."]}}